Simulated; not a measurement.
{"material": "amorphous SiO₂/largely crystalline HfO₂ with an oxide layer of 50% Ac and 50% Hg", "family": "dipole layers between amorphous silica and largely crystalline hafnia", "design": {"dopant": "Hg", "codopant": "Ac", "share": 50}, "added_cations_1e14_per_cm2": {"Ac": 3.63, "Hg": 3.63}, "method": "Learned potentials made this structure. NEP89 quenched the two films, and PET-MAD relaxed them, and then, with every mass set to 25 u, melted the middle of the stack at 5000 K, held it at 3200 K for 4.5 ps, cooled it to 1400 K in 9 ps and then to 100 K, and relaxed it. r²SCAN at 500 eV (PAW, Γ point, dipole correction) then relaxed it for up to 12 steps, towards 0.12 eV/Å. Atoms tagged 0 stayed where the potentials put them, and those tagged 2 moved as one body. The undoped stacks' and crystalline oxides' values were calculated beforehand in the DFT code, with the same PAW files. A threshold shift is the vacuum step of a blank, which is the same stack with a layer of HfO₂, less this stack's.", "check_against_measurements": "This method missed its check: for six elements, differences between mean shifts were 0.32 V off, where 0.25 was allowed and predicting no change gives 0.44. That supports a large change's direction, and not its size. The other quantities are unchecked. No measured shift was compared for Ac. No measured shift was compared for Hg.", "limits": "There is no silicon channel, gate metal or fixed charge, and the layer was put at the interface by hand. The potentials have no explicit long-range electrostatics. PET-MAD's energies favour large dipoles more than r²SCAN's do, so it probably exaggerates differences between layers. The slab's free faces can set its gap. The melt's height is fixed by an assumed volume for each oxide, which the added thickness mostly repeats.", "note": "This is one small glass. Its step scatters from glass to glass by 0.6 to 1.2 V, depending on the layer, so only the mean of many is a prediction. A state's shares are as the DFT code divides it among the atoms, and another division would give other shares.", "zero_of_the_shifts": "The blank only adds HfO₂ to HfO₂, which should shift nothing, yet its vacuum step lies 0.26 ± 0.05 V from that of the stack with no layer, for an unknown cause. So the zero of these shifts is unsure by about that much, and those from the blank were mostly more negative than the measured ones.", "left_out_of_the_mean_because": "the gap was under 0.2 eV", "r2SCAN": {"vacuum_step_hafnia_less_silica_eV": -0.787, "slab_gap_eV": 0.042, "highest_filled_state_shares": {"O": 0.95, "Si": 0.0, "Hf": 0.04, "Hg": 0.0, "Ac": 0.0}, "lowest_empty_state_shares": {"O": 0.95, "Si": 0.01, "Hf": 0.02, "Hg": 0.02, "Ac": 0.01}, "threshold_shift_V": -0.609, "largest_force_left_eV_per_angstrom": 0.045, "dopants": {"Ac": {"effective_coordination_number": 6.7, "oxygen_bond_angstrom": 2.595, "share_of_its_oxygens_on_Si": 0.45, "share_of_its_oxygens_on_Hf": 0.59}, "Hg": {"effective_coordination_number": 1.7, "oxygen_bond_angstrom": 2.071, "share_of_its_oxygens_on_Si": 0.75, "share_of_its_oxygens_on_Hf": 0.25}}, "Si_O_Si_bridges": 41, "oxygens_on_one_Si": 14, "O_O_bonds": 0}, "structure_from_the_learned_potentials": {"cell_angstrom": [10.5, 10.5, 30.0], "elements": "O O Si O Si O O O O O Si Si O O O O O O O Si O O Si O O O O O Si O O O O Si O Si O Si O O Si O O O Si O O O Si O Si Si Si Si Si O O O O O O O O O Si Si Si Si O Si O Si O O O Hf O O O O O O O Hf Hf O O O O O Hf Hf O O O O O O Hf Hf O O Hf O Hf O O Hf Hf O Hf Hf O O Hf O Hf O O Hf O O O O O O Hf O Hf O O Hf O O O Hf O Hf Hf O O Hf Hf O O O O O O O Hg O Ac O Ac Ac Ac O Hg O Hg Hg", "tags": "111011001000011111000100110010101011101010011011010000000011000001111111212212121112222111212211112111111221122112221222212122221122111211222112111111111111111111", "positions_angstrom": [[3.465, 3.575, 11.916], [10.143, 4.259, 9.595], [1.291, 0.729, 9.502], [2.556, 7.418, 8.943], [0.861, 5.3, 14.953], [5.982, 4.638, 12.455], [2.048, 0.667, 8.116], [3.734, 3.728, 6.183], [1.396, 9.684, 10.059], [0.396, 8.59, 7.899], [4.088, 7.032, 8.593], [5.14, 9.681, 7.064], [4.251, 5.845, 7.505], [4.026, 4.794, 14.208], [5.307, 9.163, 16.313], [9.218, 10.413, 18.856], [0.224, 7.289, 10.132], [1.427, 6.21, 13.679], [7.866, 5.01, 7.794], [4.957, 4.532, 6.867], [5.914, 10.472, 8.265], [8.108, 0.042, 9.715], [1.022, 4.642, 8.756], [4.654, 8.32, 7.803], [7.85, 2.687, 14.417], [6.255, 8.9, 10.377], [7.579, 8.41, 8.094], [7.849, 2.363, 8.533], [9.429, 10.204, 17.197], [9.134, 9.117, 6.022], [5.924, 3.201, 15.986], [1.551, 3.405, 7.845], [7.034, 4.254, 10.141], [1.189, 8.236, 9.247], [6.192, 0.652, 14.928], [9.754, 3.738, 11.103], [4.857, 7.68, 12.47], [7.139, 3.821, 8.613], [1.741, 6.052, 16.091], [9.204, 5.132, 5.651], [2.124, 3.38, 11.068], [6.347, 9.361, 5.988], [3.873, 10.435, 6.391], [2.144, 4.619, 9.955], [6.675, 9.833, 15.711], [7.524, 7.031, 5.907], [7.097, 6.675, 11.351], [10.296, 1.187, 9.088], [2.306, 0.413, 6.533], [1.982, 1.858, 10.471], [7.704, 5.474, 6.245], [7.001, 9.549, 9.089], [0.225, 5.644, 6.038], [2.143, 3.384, 6.303], [7.676, 8.526, 6.469], [5.615, 3.677, 8.084], [6.231, 4.824, 5.839], [2.024, 1.841, 5.799], [4.872, 6.73, 9.958], [8.987, 2.302, 10.964], [0.423, 7.21, 5.582], [0.58, 5.734, 7.632], [1.295, 9.807, 5.867], [1.266, 4.502, 5.474], [0.193, 8.676, 6.307], [5.711, 7.556, 11.136], [7.2, 5.084, 11.5], [8.783, 1.486, 9.551], [8.763, 4.732, 11.935], [6.282, 2.244, 14.735], [5.183, 2.486, 13.551], [4.633, 3.911, 13.021], [9.224, 6.787, 22.692], [0.694, 3.611, 11.881], [7.475, 9.54, 24.465], [5.727, 8.251, 24.085], [3.925, 0.182, 20.873], [2.229, 4.267, 22.502], [3.956, 8.082, 20.563], [3.979, 1.857, 24.524], [2.441, 5.314, 18.74], [5.76, 2.549, 18.875], [2.852, 8.192, 18.259], [9.231, 3.008, 24.09], [0.476, 0.423, 22.991], [5.733, 4.259, 22.505], [0.48, 1.857, 24.519], [5.808, 7.811, 18.832], [0.63, 8.166, 20.247], [7.466, 2.83, 20.714], [9.225, 8.252, 24.084], [9.261, 9.056, 20.413], [3.972, 9.541, 24.46], [7.476, 7.099, 24.512], [0.436, 2.868, 20.495], [2.254, 0.076, 18.825], [3.921, 2.926, 20.613], [7.472, 8.083, 20.728], [7.476, 5.668, 22.985], [7.379, 1.371, 19.32], [5.637, 0.051, 18.961], [9.006, 7.847, 18.804], [5.73, 9.13, 20.408], [10.115, 8.899, 16.575], [2.311, 9.232, 20.373], [3.974, 7.101, 24.511], [3.976, 4.296, 24.457], [2.168, 4.132, 20.352], [0.51, 1.415, 19.086], [0.472, 9.542, 24.456], [3.975, 5.67, 22.985], [7.456, 6.602, 19.042], [7.507, 5.383, 20.825], [7.481, 1.855, 24.526], [3.977, 0.423, 22.997], [0.478, 4.298, 24.453], [4.159, 6.569, 18.881], [5.73, 9.51, 22.507], [2.227, 6.79, 22.687], [5.731, 3.005, 24.092], [2.229, 1.537, 22.703], [7.51, 0.12, 20.862], [5.726, 6.784, 22.695], [10.446, 0.977, 17.025], [2.224, 9.513, 22.502], [9.229, 4.262, 22.502], [2.23, 3.009, 24.088], [5.73, 1.534, 22.71], [3.987, 1.46, 19.216], [9.14, 5.147, 18.723], [9.227, 1.538, 22.706], [7.478, 0.42, 22.998], [0.473, 5.335, 20.851], [0.475, 0.192, 20.794], [4.011, 5.424, 20.816], [2.226, 8.253, 24.081], [4.288, 6.131, 16.871], [5.71, 3.999, 20.434], [0.476, 5.672, 22.98], [7.481, 4.296, 24.46], [9.221, 9.513, 22.505], [9.236, 4.027, 20.375], [3.541, 9.782, 17.075], [0.477, 7.102, 24.507], [7.839, 10.433, 16.76], [7.347, 8.807, 14.671], [5.779, 5.212, 18.876], [2.19, 2.649, 18.744], [1.204, 3.741, 15.098], [3.812, 1.236, 17.12], [8.593, 7.298, 15.22], [9.748, 5.525, 15.25], [3.351, 3.888, 16.518], [9.043, 2.492, 18.754], [8.148, 4.085, 16.662], [0.555, 6.892, 18.078], [3.949, 7.176, 14.716], [7.485, 6.232, 16.997], [0.997, 10.426, 14.736], [2.603, 9.289, 15.425], [0.786, 6.741, 11.918], [9.578, 1.509, 14.193]]}, "structure_after_r2SCAN": {"cell_angstrom": [10.5, 10.5, 30.0], "elements": "O O Si O Si O O O O O Si Si O O O O O O O Si O O Si O O O O O Si O O O O Si O Si O Si O O Si O O O Si O O O Si O Si Si Si Si Si O O O O O O O O O Si Si Si Si O Si O Si O O O Hf O O O O O O O Hf Hf O O O O O Hf Hf O O O O O O Hf Hf O O Hf O Hf O O Hf Hf O Hf Hf O O Hf O Hf O O Hf O O O O O O Hf O Hf O O Hf O O O Hf O Hf Hf O O Hf Hf O O O O O O O Hg O Ac O Ac Ac Ac O Hg O Hg Hg", "tags": "111011001000011111000100110010101011101010011011010000000011000001111111212212121112222111212211112111111221122112221222212122221122111211222112111111111111111111", "positions_angstrom": [[3.509, 3.52, 11.901], [10.154, 4.255, 9.607], [1.287, 0.721, 9.498], [2.556, 7.418, 8.943], [1.177, 5.282, 15.021], [6.037, 4.569, 12.462], [2.048, 0.667, 8.116], [3.734, 3.728, 6.183], [1.387, 9.68, 10.057], [0.396, 8.59, 7.899], [4.088, 7.032, 8.593], [5.14, 9.681, 7.064], [4.251, 5.845, 7.505], [4.154, 4.604, 14.24], [5.374, 8.978, 16.237], [9.244, 10.172, 18.753], [0.239, 7.278, 10.143], [1.546, 6.055, 13.621], [7.866, 5.01, 7.794], [4.957, 4.532, 6.867], [5.914, 10.472, 8.265], [8.106, 0.043, 9.722], [1.022, 4.642, 8.756], [4.654, 8.32, 7.803], [7.98, 2.371, 14.182], [6.277, 8.883, 10.366], [7.579, 8.41, 8.094], [7.849, 2.363, 8.533], [9.487, 9.981, 17.104], [9.134, 9.117, 6.022], [6.15, 2.837, 15.89], [1.551, 3.405, 7.845], [7.065, 4.244, 10.142], [1.189, 8.236, 9.247], [6.309, 0.36, 14.686], [9.784, 3.718, 11.111], [4.852, 7.686, 12.375], [7.139, 3.821, 8.613], [2.177, 6.14, 15.998], [9.204, 5.132, 5.651], [2.153, 3.362, 11.059], [6.347, 9.361, 5.988], [3.873, 10.435, 6.391], [2.151, 4.616, 9.957], [6.736, 9.587, 15.58], [7.524, 7.031, 5.907], [7.113, 6.646, 11.364], [10.294, 1.181, 9.073], [2.306, 0.413, 6.533], [1.987, 1.847, 10.457], [7.704, 5.474, 6.245], [7.001, 9.549, 9.089], [0.225, 5.644, 6.038], [2.143, 3.384, 6.303], [7.676, 8.526, 6.469], [5.615, 3.677, 8.084], [6.231, 4.824, 5.839], [2.024, 1.841, 5.799], [4.919, 6.692, 9.916], [9.006, 2.289, 10.965], [0.423, 7.21, 5.582], [0.58, 5.734, 7.632], [1.295, 9.807, 5.867], [1.266, 4.502, 5.474], [0.193, 8.676, 6.307], [5.746, 7.526, 11.078], [7.238, 5.056, 11.503], [8.786, 1.484, 9.547], [8.798, 4.716, 11.954], [6.424, 1.968, 14.553], [5.278, 2.315, 13.438], [4.713, 3.772, 12.995], [9.268, 6.498, 22.607], [0.726, 3.588, 11.884], [7.518, 9.251, 24.38], [5.771, 7.962, 24.001], [3.963, -0.109, 20.78], [2.273, 3.978, 22.417], [4.008, 7.807, 20.565], [4.022, 1.568, 24.439], [2.55, 5.041, 18.646], [5.79, 2.299, 18.803], [2.91, 7.951, 18.285], [9.275, 2.72, 24.005], [0.52, 0.134, 22.906], [5.776, 3.97, 22.42], [0.524, 1.568, 24.434], [5.838, 7.554, 18.781], [0.64, 7.91, 20.174], [7.518, 2.545, 20.637], [9.269, 7.963, 23.999], [9.278, 8.798, 20.321], [4.016, 9.253, 24.375], [7.52, 6.811, 24.427], [0.454, 2.595, 20.388], [2.301, -0.171, 18.728], [3.968, 2.652, 20.566], [7.514, 7.787, 20.654], [7.52, 5.379, 22.901], [7.418, 1.115, 19.238], [5.69, -0.206, 18.885], [8.985, 7.595, 18.683], [5.787, 8.879, 20.342], [10.196, 8.663, 16.54], [2.341, 8.973, 20.295], [4.017, 6.813, 24.427], [4.02, 4.008, 24.372], [2.212, 3.846, 20.266], [0.582, 1.151, 18.985], [0.516, 9.254, 24.371], [4.019, 5.382, 22.901], [7.47, 6.322, 18.976], [7.548, 5.099, 20.719], [7.524, 1.566, 24.442], [4.021, 0.134, 22.913], [0.522, 4.009, 24.368], [4.166, 6.351, 19.0], [5.774, 9.221, 22.422], [2.271, 6.501, 22.603], [5.775, 2.717, 24.007], [2.273, 1.249, 22.618], [7.562, -0.172, 20.76], [5.77, 6.495, 22.61], [10.494, 0.756, 16.935], [2.268, 9.224, 22.417], [9.273, 3.974, 22.417], [2.273, 2.72, 24.003], [5.773, 1.246, 22.625], [4.04, 1.197, 19.174], [9.114, 4.897, 18.584], [9.271, 1.249, 22.621], [7.522, 0.132, 22.914], [0.509, 5.062, 20.707], [0.529, -0.08, 20.683], [4.029, 5.149, 20.765], [2.269, 7.965, 23.996], [4.488, 5.958, 16.869], [5.753, 3.712, 20.363], [0.519, 5.384, 22.895], [7.525, 4.007, 24.375], [9.264, 9.224, 22.42], [9.263, 3.761, 20.274], [3.595, 9.551, 17.037], [0.521, 6.813, 24.423], [7.913, 10.184, 16.601], [7.332, 8.439, 14.605], [5.755, 4.968, 18.836], [2.261, 2.387, 18.687], [1.434, 3.727, 15.276], [3.901, 0.987, 17.056], [8.73, 7.114, 15.22], [10.109, 5.571, 15.561], [3.636, 3.557, 16.505], [9.056, 2.259, 18.626], [8.408, 3.712, 16.512], [0.615, 6.601, 18.046], [4.209, 7.082, 14.587], [7.338, 5.898, 16.855], [1.027, 10.033, 14.585], [2.72, 9.1, 15.362], [0.827, 6.668, 11.907], [9.554, 0.998, 13.887]]}, "run_times": ["melt and quench of 2 cells with the learned potential PET-MAD, 64 runs (162 atoms): 2,187 to 12,971 s each on 4 vCPUs (AMD EPYC, Intel Xeon).", "r²SCAN relaxation, 117 runs (162 atoms): 395 to 4,771 s each on 16 vCPUs (AMD EPYC, Intel Xeon).", "HSE06 single point (162 atoms): 1,364 s on 16 vCPUs (AMD EPYC)."]}